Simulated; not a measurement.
{"material": "ZrO2 with uncompensated vacancies on 1.56% of the O sites, as a (111) film at +2% biaxial strain", "series": ["ZrO2 with n uncompensated anion vacancies, in a cell of 32 formula units, as a (111) film at +2% strain: the number n changes", "Fluorite oxides with 1 uncompensated anion vacancy, in a cell of 32 formula units, as a (111) film at +2% strain: the host changes", "ZrO2 with 1 uncompensated anion vacancy, in a cell of 32 formula units, as a (111) film: the strain changes"], "method": "Plane-wave PAW DFT in our DFT code, with static nuclei, in a neutral periodic cell of 32 formula units, Zr32O63. Structures were searched with the learned potential PET-MAD, which also proposed the steps, and relaxed on r²SCAN+rVV10's forces at the k-point (¼, ¼, ¼). Values in r²SCAN, PBEsol and LDA are each relaxed again in that functional, on its own lattice, and HSE06's are single points on the r²SCAN+rVV10 structures. Energies, gaps and charges are taken on four k-points that include Γ, after a search for lower electronic states, which also tries spin in the main method, and in the others if the gap is narrow. A gap is between the last filled and the first empty level there, a defect's included. The smooth cutoff is centred at 570 eV, or 510 eV in HSE06. The film is a bulk cell with no surfaces, whose plane is held at this strain from the same composition's stress-free polar phase (positive is tensile). It can stretch and shear out of that plane. The polar phase's long axis is a, its polar and spacer layers alternate along b, and its polar axis is c. Space groups are those of the pure oxides. The starting state was tested for a plateau by relaxing its atoms further, towards 0.001 eV/Å, and then its cell if they moved, and any fall of over 0.5 meV per formula unit was kept. The reversed states and any minimum on a route weren't tested so. Coordinations are Hoppe's effective ones, with their weighted bond lengths. The dopants' and vacancies' sites aren't searched again in the reversed state, so it can differ in energy. Uniform reversal is a climbing elastic band on which the rows of anions along c are held in step, as is the ions' net shift along a and b. The atoms are otherwise free. A barrier is its top over the starting state. That top wasn't tested for a second unstable direction, so a lower way may lie beside it. The polarisation is half the charge that a reversal moves along c, by Berry phases. Those phases, and the images' and the reversed state's energies, are at (¼, ¼, ¼). The steepest slope is the field along c at which the band's own path would run downhill throughout. Nothing is relaxed in a field, so it only estimates the intrinsic coercive field. Real films switch by nuclei and moving walls, at lower fields. The free path holds no atoms, and its barrier depends on the cell's size. It was searched with PET-MAD, on which its way between the saddles rests. The other methods have only the saddle that is highest in the main one. PET-MAD would relax an uncompensated vacancy as a charged one, so it searched with those filled, and DFT refined the summits with them empty. So a path that begins at such a vacancy wasn't looked for.", "known_errors": ["The checks against measurements give mean differences, for r²SCAN+rVV10 unless another method is named. Our marks were set beforehand. A value's is in brackets, and changes between compositions or stresses have to be within 50% of their size, with 80% going the right way.", "The polarisation by the tetragonal route, against spontaneous ones inferred from Y-doped HfO2 films: 12% off on 3 values (mark 20%). This met our marks.", "That polarisation, against √3 times the remanent one of (111) HfO2 films with Ce, Y or Zr: 2.1 times as large on 5 values (mark 20%); the changes are 46% off; 2 of 2 go the right way. This missed our marks. A remanent value counts only the part of a film that is polar and switches.", "The steepest slope of a uniform reversal's energy against its polarisation, on the route where it's least, against the coercive fields along c of (111) HfO2 films with Ce, Y or Zr: 7.7 times as large on 5 values (mark 50%). This missed our marks. Films switch by nuclei and moving walls.", "Barriers have no measured values. Other dopants weren't checked, nor the effects of vacancies or strain.", "VASP's r²SCAN+rVV10 differs by 4% on 22 barriers (of 74 meV per formula unit on average).", "In undoped crystals, on 24 barriers (of 106 meV per formula unit on average), the differences from the RPA are 5% for r²SCAN+rVV10, 7% for r²SCAN, 5% for PBEsol, 9% for LDA and 12% for HSE06.", "The free path is searched twice, the second time harder, and the lower sound one is kept. ", "Our DFT code warns that the Berry phases' mesh is coarse, but 2×2×4 k-points changed 15 polarisations by 0.3% at most.", "Another quasi-random arrangement of the dopants changed 48 uniform barriers by 11% on average, and 37 meV per formula unit at most."], "doubts": ["Some of these results are doubtful; see the notes after them."], "starting_state": {"r²SCAN+rVV10": {"a_b_c_A": [5.315, 5.105, 5.109], "angles_deg": [91.4, 91.4, 91.3], "volume_per_cation_site_A3": 34.62, "by_element": {"Zr": {"coordination": 6.5, "bond_A": 2.153, "bader_charge_e": 2.65}, "O": {"coordination": 3.4, "bond_A": 2.153, "bader_charge_e": -1.35}}, "mean_anion_shifts_from_fluorite_A": {"tetragonal_along_a": 0.371, "polar_along_c": 0.272, "antipolar_along_c": 0.268}, "mean_stress_in_the_plane_GPa": 6.2}, "gap_eV": {"r²SCAN+rVV10": 1.58, "HSE06": 2.2}}, "uniform_reversal": {"by the tetragonal structure": {"motion": "The threefold oxygens go back through their fluorite sites, and the same layers end polar.", "barrier_meV_per_formula_unit": {"r²SCAN+rVV10": 30.3, "r²SCAN": 28.6, "PBEsol": 30.7, "LDA": 30.0, "HSE06": 28.5}, "polarisation_uC_per_cm2": {"r²SCAN+rVV10": 48.6, "r²SCAN": 46.0, "PBEsol": 49.7, "LDA": 52.3}, "steepest_slope_as_a_field_there_and_back_MV_per_cm": {"r²SCAN+rVV10": [7.9, 7.9], "r²SCAN": [7.4, 7.4], "PBEsol": [8.5, 8.1], "LDA": [8.5, 8.3]}, "reversed_state's_energy_meV_per_formula_unit": {"r²SCAN+rVV10": 2.2, "r²SCAN": 2.4, "PBEsol": 2.2, "LDA": 2.1}, "r²SCAN+rVV10": {"tetragonal_minimum": "yes", "polarisation_normal_to_the_film_uC_per_cm2": 27.7, "anions'_mean_travel_against_the_cations_A": 0.544, "effective_charge_of_an_anion_over_that_travel_e": -1.96, "images": {"charge_switched_uC_per_cm2": [0.0, 6.3, 13.3, 20.3, 27.2, 38.1, 48.2, 59.1, 70.9, 77.6, 84.2, 90.9, 97.2], "energy_meV_per_formula_unit": [0.0, 4.7, 15.9, 26.0, 29.1, 23.3, 17.8, 23.9, 30.3, 26.9, 17.6, 6.7, 2.2], "largest_force_left_eV_per_A": 0.06}}, "top": {"r²SCAN+rVV10": {"a_b_c_A": [5.276, 5.118, 5.112], "angles_deg": [91.2, 91.8, 91.6], "volume_per_cation_site_A3": 34.48, "by_element": {"Zr": {"coordination": 6.1, "bond_A": 2.138, "bader_charge_e": 2.65}, "O": {"coordination": 3.1, "bond_A": 2.138, "bader_charge_e": -1.35}}, "mean_anion_shifts_from_fluorite_A": {"tetragonal_along_a": 0.326, "polar_along_c": -0.118, "antipolar_along_c": -0.102}, "mean_stress_in_the_plane_GPa": 3.9}, "gap_eV": {"r²SCAN+rVV10": 1.7, "HSE06": 2.35}}}, "with the layers changing roles": {"motion": "The spacer layers turn polar as the polar ones turn into spacers. Halfway is the Pbcn structure, or the tetragonal one where the antipolar shift vanishes.", "barrier_meV_per_formula_unit": {"r²SCAN+rVV10": 29.7, "r²SCAN": 28.1, "PBEsol": 30.4, "LDA": 29.4, "HSE06": 28.1}, "polarisation_uC_per_cm2": {"r²SCAN+rVV10": 48.2, "r²SCAN": 45.5, "PBEsol": 49.4, "LDA": 52.1}, "steepest_slope_as_a_field_there_and_back_MV_per_cm": {"r²SCAN+rVV10": [8.0, 6.3], "r²SCAN": [7.1, 5.5], "PBEsol": [8.1, 6.6], "LDA": [8.3, 6.9]}, "reversed_state's_energy_meV_per_formula_unit": {"r²SCAN+rVV10": 8.4, "r²SCAN": 8.5, "PBEsol": 7.7, "LDA": 6.8}, "antipolar_shift_near_halfway_A": {"r²SCAN+rVV10": 0.01, "r²SCAN": 0.01, "PBEsol": 0.02, "LDA": 0.0}, "r²SCAN+rVV10": {"polarisation_normal_to_the_film_uC_per_cm2": 27.5, "anions'_mean_travel_against_the_cations_A": 0.532, "effective_charge_of_an_anion_over_that_travel_e": -1.99, "images": {"charge_switched_uC_per_cm2": [0.0, 8.1, 16.9, 27.2, 35.2, 43.7, 52.2, 61.6, 71.0, 78.2, 84.2, 90.3, 96.3], "energy_meV_per_formula_unit": [0.0, 7.2, 21.6, 28.8, 26.5, 20.8, 19.6, 25.7, 29.7, 26.6, 19.9, 11.9, 8.4], "largest_force_left_eV_per_A": 0.07}}, "top": {"r²SCAN+rVV10": {"a_b_c_A": [5.277, 5.117, 5.112], "angles_deg": [91.2, 91.8, 91.6], "volume_per_cation_site_A3": 34.47, "by_element": {"Zr": {"coordination": 6.1, "bond_A": 2.139, "bader_charge_e": 2.66}, "O": {"coordination": 3.1, "bond_A": 2.14, "bader_charge_e": -1.35}}, "mean_anion_shifts_from_fluorite_A": {"tetragonal_along_a": 0.324, "polar_along_c": -0.117, "antipolar_along_c": 0.101}, "mean_stress_in_the_plane_GPa": 3.9}, "gap_eV": {"r²SCAN+rVV10": 1.6, "HSE06": 2.24}}}, "across the cation planes": {"motion": "The threefold oxygens go on through a plane of cations, by the Pbcm structure. That moves charge the opposite way to the other two routes.", "barrier_meV_per_formula_unit": {"r²SCAN+rVV10": 143.5, "r²SCAN": 156.6, "PBEsol": 145.6, "LDA": 144.6, "HSE06": 177.6}, "polarisation_uC_per_cm2": {"r²SCAN+rVV10": 69.8, "r²SCAN": 71.8, "PBEsol": 69.3, "LDA": 68.5}, "steepest_slope_as_a_field_there_and_back_MV_per_cm": {"r²SCAN+rVV10": [14.1, 14.3], "r²SCAN": [14.9, 15.0], "PBEsol": [14.6, 14.7], "LDA": [15.0, 15.1]}, "reversed_state's_energy_meV_per_formula_unit": {"r²SCAN+rVV10": -0.3, "r²SCAN": -0.4, "PBEsol": -0.1, "LDA": -0.1}, "r²SCAN+rVV10": {"polarisation_normal_to_the_film_uC_per_cm2": 39.8, "anions'_mean_travel_against_the_cations_A": 0.754, "effective_charge_of_an_anion_over_that_travel_e": -2.03, "images": {"charge_switched_uC_per_cm2": [0.0, 8.4, 20.1, 34.8, 51.7, 69.8, 88.4, 105.4, 120.1, 131.4, 139.5], "energy_meV_per_formula_unit": [0.0, 8.0, 36.4, 80.9, 124.3, 142.8, 123.3, 78.5, 34.1, 7.2, -0.3], "largest_force_left_eV_per_A": 0.08}}, "top": {"r²SCAN+rVV10": {"a_b_c_A": [5.358, 5.05, 5.028], "angles_deg": [93.0, 91.8, 91.4], "volume_per_cation_site_A3": 33.93, "by_element": {"Zr": {"coordination": 5.9, "bond_A": 2.137, "bader_charge_e": 2.64}, "O": {"coordination": 3.0, "bond_A": 2.124, "bader_charge_e": -1.34}}, "mean_anion_shifts_from_fluorite_A": {"tetragonal_along_a": 0.368, "polar_along_c": 0.639, "antipolar_along_c": 0.639}, "mean_stress_in_the_plane_GPa": 8.0}, "gap_eV": {"r²SCAN+rVV10": 1.96, "HSE06": 2.55}}}}, "easiest_uniform_route": {"r²SCAN+rVV10": "with the layers changing roles or by the tetragonal structure (within 2 meV)", "r²SCAN": "with the layers changing roles or by the tetragonal structure (within 2 meV)", "PBEsol": "with the layers changing roles or by the tetragonal structure (within 2 meV)", "LDA": "with the layers changing roles or by the tetragonal structure (within 2 meV)", "HSE06": "with the layers changing roles or by the tetragonal structure (within 2 meV)"}, "lowest_free_path_found": {"search": "PET-MAD relaxed 14 paths, towards 3 reversed states. The one that was kept, by its r²SCAN+rVV10 top, began as the route across the cation planes, taken by single rows of oxygen. It has 7 high summits in PET-MAD, of which r²SCAN+rVV10 refined 1.", "barrier_meV_per_formula_unit": {"r²SCAN+rVV10": 16.9, "HSE06": 22.3}, "PET-MAD": {"deepest_well_on_the_way_under_both_polar_states_meV_per_formula_unit": 4}, "r²SCAN+rVV10": {"barrier_eV_per_cell": 0.54, "barrier_over_the_lowest_uniform_one": 0.57, "rows_of_oxygen_at_the_top": {"under a fifth of the way": 4, "on their way": 4, "over four fifths of the way": 0}}, "top": {"r²SCAN+rVV10": {"a_b_c_A": [5.355, 5.045, 5.077], "angles_deg": [92.5, 91.3, 91.5], "volume_per_cation_site_A3": 34.24, "by_element": {"Zr": {"coordination": 6.6, "bond_A": 2.15, "bader_charge_e": 2.65}, "O": {"coordination": 3.4, "bond_A": 2.147, "bader_charge_e": -1.34}}, "mean_anion_shifts_from_fluorite_A": {"tetragonal_along_a": 0.35, "polar_along_c": 0.512, "antipolar_along_c": 0.512}, "mean_stress_in_the_plane_GPa": 4.1}, "gap_eV": {"r²SCAN+rVV10": 1.74, "HSE06": 2.35}}}, "changes": {"from": "ZrO2 with uncompensated vacancies on 1.56% of the O sites, as a (111) film at 0% biaxial strain", "the barrier to uniform reversal by the tetragonal structure, in meV per formula unit": {"r²SCAN+rVV10": -11.2, "r²SCAN": -11.3, "PBEsol": -11.0, "LDA": -9.4, "HSE06": -10.8, "methods_agree_on_the_sign": "yes"}, "the barrier to uniform reversal with the layers changing roles, in meV per formula unit": {"r²SCAN+rVV10": -12.0, "r²SCAN": -12.0, "PBEsol": -11.3, "LDA": -10.2, "HSE06": -11.6, "methods_agree_on_the_sign": "yes"}, "the barrier to uniform reversal across the cation planes, in meV per formula unit": {"r²SCAN+rVV10": 18.4, "r²SCAN": 18.2, "PBEsol": 16.5, "LDA": 18.9, "HSE06": 18.1, "methods_agree_on_the_sign": "yes"}, "the barrier on the lowest free path found, in meV per formula unit": {"r²SCAN+rVV10": -23.2, "HSE06": -16.2, "methods_agree_on_the_sign": "yes among these, but there is no value in r²SCAN, PBEsol and LDA", "note": "The other case's record lists a doubt on this. The two paths lead to different reversed states, by different routes, which the methods can rank differently."}, "the polarisation that reverses by the tetragonal structure, in μC/cm²": {"r²SCAN+rVV10": -6.0, "r²SCAN": -6.4, "PBEsol": -5.7, "LDA": -5.3, "methods_agree_on_the_sign": "yes"}, "the polarisation that reverses across the cation planes, in μC/cm²": {"r²SCAN+rVV10": 4.4, "r²SCAN": 4.7, "PBEsol": 4.1, "LDA": 3.6, "methods_agree_on_the_sign": "yes"}}, "r²SCAN+rVV10_structure_at_the_top_with_the_layers_changing_roles": {"cell_A": [[10.552, -0.094, -0.129], [-0.198, 10.232, -0.129], [-0.198, -0.094, 10.222]], "fractional_positions": {"Zr": "0.0046 0.0004 0.0259; 0.0121 0.9993 0.5253; 0.9922 0.2563 0.2788; 0.9949 0.2567 0.7787; 0.0082 0.5010 0.0255; 0.0121 0.5002 0.5262; 0.9936 0.7578 0.2797; 0.9942 0.7555 0.7780; 0.2427 0.9980 0.2655; 0.2453 0.9913 0.7741; 0.2476 0.2407 0.0228; 0.2577 0.2513 0.5230; 0.2447 0.4909 0.2717; 0.2451 0.4921 0.7750; 0.2551 0.7465 0.0189; 0.2570 0.7506 0.5191; 0.5091 0.9979 0.0279; 0.5094 0.9975 0.5281; 0.4886 0.2526 0.2785; 0.4930 0.2559 0.7798; 0.5106 0.4980 0.0266; 0.5104 0.4983 0.5283; 0.4909 0.7527 0.2794; 0.4941 0.7551 0.7794; 0.7406 0.9912 0.2763; 0.7440 0.9903 0.7744; 0.7559 0.2477 0.0216; 0.7572 0.2491 0.5233; 0.7415 0.4904 0.2771; 0.7449 0.4910 0.7747; 0.7566 0.7466 0.0220; 0.7575 0.7484 0.5219", "O": "0.0861 0.1093 0.3717; 0.1679 0.1094 0.6284; 0.0927 0.1205 0.8910; 0.0978 0.3634 0.1448; 0.1461 0.3683 0.3980; 0.1025 0.3661 0.6477; 0.1467 0.3704 0.8980; 0.1654 0.6095 0.1285; 0.0883 0.6137 0.3790; 0.1696 0.6090 0.6276; 0.0915 0.6146 0.8800; 0.0968 0.8772 0.1512; 0.1477 0.8691 0.3982; 0.1015 0.8669 0.6483; 0.1457 0.8689 0.8983; 0.3995 0.1251 0.1324; 0.3348 0.1406 0.3776; 0.4169 0.1398 0.6261; 0.3382 0.1406 0.8763; 0.3466 0.3711 0.1508; 0.3958 0.3822 0.3995; 0.3535 0.3819 0.6493; 0.3975 0.3860 0.8967; 0.4131 0.6301 0.1303; 0.3382 0.6367 0.3776; 0.4186 0.6394 0.6272; 0.3413 0.6400 0.8772; 0.3475 0.8717 0.1507; 0.3976 0.8798 0.4009; 0.3525 0.8816 0.6497; 0.3951 0.8838 0.8986; 0.6635 0.1096 0.1302; 0.5842 0.1083 0.3780; 0.6689 0.1073 0.6284; 0.5885 0.1135 0.8824; 0.5962 0.3632 0.1479; 0.6446 0.3636 0.3985; 0.6021 0.3649 0.6487; 0.6477 0.3673 0.8989; 0.6681 0.6070 0.1290; 0.5881 0.6094 0.3794; 0.6696 0.6070 0.6281; 0.5914 0.6136 0.8810; 0.5968 0.8646 0.1480; 0.6463 0.8648 0.3985; 0.6017 0.8647 0.6485; 0.6462 0.8681 0.8994; 0.9175 0.1404 0.1269; 0.8361 0.1400 0.3765; 0.9185 0.1386 0.6271; 0.8410 0.1353 0.8791; 0.8483 0.3822 0.1480; 0.8941 0.3851 0.3993; 0.8535 0.3800 0.6501; 0.8958 0.3805 0.8984; 0.9177 0.6424 0.1262; 0.8382 0.6400 0.3759; 0.9173 0.6383 0.6272; 0.8422 0.6350 0.8796; 0.8472 0.8821 0.1487; 0.8948 0.8839 0.3991; 0.8525 0.8804 0.6493; 0.8947 0.8798 0.8975"}}, "notes_on_the_results": {"doubts": ["r²SCAN+rVV10 found no saddle near the free path's top, which was only relaxed across PET-MAD's path, and wasn't relaxed in other functionals.", "The free path's top lies at 1.81 eV a cell in PET-MAD and 0.53 in r²SCAN+rVV10, where an atom has moved 0.76 Å from the path. So the search is a poor guide here, and it wasn't tested that this saddle still joins the two states."]}, "run_times": ["tighter r²SCAN+rVV10 relaxations of the phases in our DFT code, 6 runs (95 atoms): 45 to 91 s each on 8 vCPUs (AMD EPYC, AMD EPYC 9755).", "one route's r²SCAN+rVV10 relaxations and elastic bands in our DFT code, with starts and steps from PET-MAD, 3 runs (95 atoms): 1,438 to 1,967 s each on 8 vCPUs (AMD EPYC 9755, Intel Xeon 6975P-C).", "a search for paths with PET-MAD, and its r²SCAN+rVV10 saddles in our DFT code, 2 runs (95 atoms): 1,853 to 2,006 s each on 16 vCPUs (AMD EPYC 9755, Intel Xeon Platinum 8488C).", "r²SCAN+rVV10 single points in our DFT code, with a search for lower electronic states and Bader charges (95 atoms): 3,817 s on 8 vCPUs (AMD EPYC 9755).", "the phases, bands and saddle relaxed again in r²SCAN, in our DFT code, with steps from PET-MAD (95 atoms): 3,702 s on 8 vCPUs (AMD EPYC 9755).", "tighter r²SCAN relaxations of the phases in our DFT code (95 atoms): 298 s on 8 vCPUs (AMD EPYC 9755).", "r²SCAN single points in our DFT code, with a search for lower electronic states (95 atoms): 624 s on 8 vCPUs (AMD EPYC 9755).", "the phases, bands and saddle relaxed again in PBEsol, in our DFT code, with steps from PET-MAD (95 atoms): 2,802 s on 8 vCPUs (Intel Xeon Platinum 8488C).", "tighter PBEsol relaxations of the phases in our DFT code (95 atoms): 256 s on 8 vCPUs (Intel Xeon 6975P-C).", "PBEsol single points in our DFT code, with a search for lower electronic states (95 atoms): 172 s on 8 vCPUs (AMD EPYC 9755).", "the phases, bands and saddle relaxed again in LDA, in our DFT code, with steps from PET-MAD (95 atoms): 2,610 s on 8 vCPUs (AMD EPYC 9755).", "tighter LDA relaxations of the phases in our DFT code (95 atoms): 186 s on 8 vCPUs (AMD EPYC 9755).", "LDA single points in our DFT code, with a search for lower electronic states (95 atoms): 140 s on 8 vCPUs (AMD EPYC 9755).", "HSE06 single points in our DFT code, with a search for lower electronic states (95 atoms): 121 s on one H100.", "r²SCAN+rVV10 single points in our DFT code, with a search for lower electronic states and Berry phases (95 atoms): 1,586 s on 8 vCPUs (AMD EPYC 9755).", "r²SCAN single points in our DFT code, with a search for lower electronic states and Berry phases (95 atoms): 1,944 s on 8 vCPUs (AMD EPYC 9755).", "PBEsol single points in our DFT code, with a search for lower electronic states and Berry phases (95 atoms): 616 s on 8 vCPUs (AMD EPYC 9755).", "LDA single points in our DFT code, with a search for lower electronic states and Berry phases (95 atoms): 342 s on 8 vCPUs (AMD EPYC 9755)."]}